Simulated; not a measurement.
{"film": "amorphous In–Ga–Zn oxide (In:Ga:Zn = 1:3:2)", "defect": "a doubly ionised oxygen vacancy", "series": "Oxygen vacancies in whole cells of amorphous In–Ga–Zn oxides, from film to film", "method": "Plane-wave PAW DFT in our DFT code, at the one k-point (¼, ¼, ¼) and at the film's own fixed lattice. r²SCAN found the structures, with the middle of a smooth cutoff at 330 eV in the searches and then at 540 eV. HSE06, DD-PBE0 and HISS are single points at those structures, at 510 eV. DD-PBE0 has 1/ε∞ = 0.294 of exact exchange, by the film's calculated ε∞, and HISS is a double range-separated hybrid. An even number of electrons was relaxed without spin, and then tested for a lower magnetic state in r²SCAN, but not in the hybrids. \"HSE06, relaxed\" has each structure converged again in HSE06. The search alone was at the k-point (½, ½, ½). A site is named by the metals about its O in the perfect film. A vacancy's site is the O's place that is left over when all O are matched to those by the least movement. The vacancy was relaxed at every O, and again with each near O halfway into it. Further starts came from a learned potential, which relaxed nine hard shakes at every O, and annealed the 16 lowest sites for 16 ps at up to 900 K. The neutral vacancy was relaxed at every O and about the lowest ionised forms, with metals drawn together, but had no anneal of its own, which may raise the level. A neutral form counts only if it keeps its electrons, though one that gives them to the conduction band may lie lower. A minimum or a hop wasn't kept if its atoms that move over 0.5 Å (16 or more, for a neutral form) form a chain across the cell, and so join their own images. A glass can relax for good when it's disturbed. So at low or limiting minima the defect was undone and the film relaxed, and any gain of over 0.05 eV was added back there, and at each minimum that is nearer to that film than to the first. That test can miss a gain, so a low site may still owe some of its depth to one. It can also find a gain that a form hadn't taken, which puts that form too high. A vacancy's O was put back in its own place and in other holes, 24 of them for the lowest sites. A minimum's chain across the cell was counted from the first film. But once the search had ended, up to two refused minima of charge +2 were tested further, if they lay over 0.05 eV under the lowest and had no chain as counted from a film that had relaxed for good. Each was kept if it stayed that low after more tests for a gain, and also after allowing for its change against plain vacancies in a cell four times as large. A gain that those tests found was also added back at any kept minimum that is nearer to its film than to every earlier one. The table's energies are r²SCAN single points at 540 eV on the search's structures. An O's lowest minimum may also be one that the search for hops came upon, and the low sites were searched hardest. The cell's lowest were relaxed again at 540 eV. A linear fit of ours, of the hybrids' energies to interatomic distances, then picked any further minima of charge +2 that a hybrid might put under the lowest, and up to three of those were converged too. One was passed over if it lay in another relaxed film, or if its own or a neighbour's undoing showed a gain in r²SCAN, or by that fit one of over half its depth in a hybrid. No value is the fit's. A formation energy has the Fermi level at the same method's conduction edge, with the atoms at rest, counts O from ½O₂ and H from ½H₂, and has Kumagai and Oba's correction for a charge's images, as the mean over the cell's converged structures at that charge. The level is the Fermi level at which the lowest forms that were found at the two charges tie, wherever they lie in the cell. It's counted from that edge, so one in the gap is negative. Lengths, charges and harmonic wavenumbers are r²SCAN's. In, Ga and Zn count as bonded to O within 2.65, 2.35 and 2.5 Å, and to H within 2.45, 2.2 and 2.25. A bond to O is broken or made if it passes that by 0.15 Å on both sides.", "film's_making": "The film is modelled by 8 cubic, periodic and stoichiometric cells of 168 atoms, with no surface and no hydrogen of their own. A learned potential cooled each from a melt, at 10 K/ps from 1,900 to 700 K, at no pressure. r²SCAN relaxed the cells to zero pressure, though a cube keeps a shear stress of about 1 GPa, and aged them: it put a vacancy (neutral, and +2) or a proton at each O, or a hydride beside each metal atom, relaxed, undid that and relaxed again, and kept any form that was over 0.04 eV lower with no O–O or metal–metal bond. A wider search can still find lower ones. A sputtered or ALD film isn't made so, and its structure may differ.", "known_errors": "In six cells of different compositions, r²SCAN's search for the ionised vacancy went on with more starts at every O, about 65% more hops and a longer anneal at 1,000 K, which lowered the lowest site in two, by 0.05 and 0.15 eV (2 and 10% of the long-range barrier). None of those cells was of lowered density. A minimum that is nearer to several relaxed films than to the first takes the greatest of their gains, which may be too much. At the search's own sites every method takes r²SCAN's gain, which the lowest has in about a third of the cells. Some of a site's depth in a hybrid may be a gain of the film's that r²SCAN lacks. The remaining tests were of defects at single sites in such films. Forms in five compositions were relaxed again in cells eight times as large, in r²SCAN at the lower cutoff and with no new search. Some bare vacancies then gave their electrons to the band, and fell by 0.4 to 1.5 eV (30% of r²SCAN's gap or more), so the small cell can hold forms that a film wouldn't. They were all three neutral ones whose filled level lay within 0.3 eV of the conduction edge, three of 13 from there to 0.7, and seven of nine at +1 within 0.6, but none of 13 deeper forms. With electrons kept at the defect, 39 levels moved by 0.05 eV (root mean square; 4% of that gap), and 81 formation energies by 0.06, but 20 others, in which more than five atoms move over 0.5 Å, by 0.18 (15%). At the same structures, 16 r²SCAN levels differed in VASP by 0.04 eV, and 40 formation energies by 0.07 (root mean squares; 3 and 5% of the gap). From each method's conduction edge, 29 levels lay on average 0.57 eV higher in r²SCAN than in the RPA with G₀W₀'s edge, and 0.40 higher in HSE06 (19 and 14% of G₀W₀'s gap). DD-PBE0's and HISS's differed from the RPA's by 2 and 5% of it (root mean squares), though their gaps are 17% wider.", "lab_check": "We found no measured thermodynamic level or formation energy of this defect in an amorphous film, so those and their trends with composition are unchecked. In crystalline ZnO, each method makes the vacancy deep, with no stable +1 charge, as is observed. Its filled level's depth there was 32% (1.0 eV) less than its absorption peak's energy in HSE06, which misses our bar of 0.8 eV, and 9 to 11% less in DD-PBE0 and HISS. With no bar set, 53 neutral vacancies' filled levels in amorphous InGaZnO₄ were compared with the mean optical depths of states in two sorts of transistor, which were put down to vacancies only by comparison with DFT. On average HSE06's were 17 and 31% too shallow, DD-PBE0's 36 and 13% too deep, and HISS's within 15%. HSE06's gap of amorphous InGaZnO₄ is 21% under measured ones, and DD-PBE0's and HISS's are 8 to 9% over.", "cell": {"name": "cell 1", "atoms": "In12 Ga36 Zn24 O96", "side_Å": 12.82, "film's_density_g/cm³": 5.48, "defects_per_cm³": "5e+20"}, "table_in_r²SCAN": {"columns": "the O that was taken out and its metals; after a plain relaxation, the O whose place is vacant, the furthest move of an atom in Å and the energy; and the energy of the lowest minimum that was found with the first O's place vacant. Energies are in eV, over the table's lowest.", "rows": ["72 Ga3 72 1.3 1.86 1.77", "73 Ga2Zn 73 1.1 0.29 0.14", "74 GaZn2 74 1.3 1.47 1.47", "75 In3Ga 75 0.8 0.86 0.00", "76 InGaZn2 76 1.0 1.71 1.47", "77 Ga3 157 1.8 1.60 3.30", "78 InGa2 78 0.8 2.43 2.19", "79 InGa2 79 1.1 2.09 1.88", "80 InGaZn 80 0.6 2.55 2.54", "81 InGaZn2 81 1.2 0.87 0.30", "82 Ga2Zn 129 1.8 1.79 none", "83 In2Zn2 83 1.7 1.84 1.84", "84 Ga3 84 1.1 1.78 1.78", "85 Ga2Zn2 85 0.8 1.81 1.22", "86 GaZn2 86 1.0 1.93 1.60", "87 In2GaZn 87 0.6 1.30 0.98", "88 Ga2Zn 88 0.9 0.67 0.33", "89 Ga3 89 1.4 2.05 1.68", "90 InGaZn 90 0.7 0.95 0.95", "91 InGaZn 91 0.7 2.00 2.00", "92 InGaZn 97 2.3 0.91 2.11", "93 GaZn2 93 1.1 1.88 1.88", "94 Ga2Zn 94 1.1 0.90 0.88", "95 In2GaZn 95 0.8 2.24 2.24", "96 In3Ga 96 1.3 1.60 1.60", "97 InGaZn 97 0.9 0.71 0.61", "98 Ga2Zn 98 1.5 2.27 2.27", "99 Ga2Zn 99 0.9 1.15 1.15", "100 Ga2Zn2 73 1.7 0.50 none", "101 GaZn3 101 1.3 2.15 2.06", "102 Ga3 102 0.6 1.60 1.60", "103 InGa2 103 0.7 1.27 0.61", "104 In2Ga 104 0.7 3.29 1.53", "105 Ga2Zn 105 1.0 1.81 1.81", "106 InZn2 106 1.1 1.78 1.73", "107 In2Ga2 132 1.9 1.81 none", "108 Ga2Zn 108 1.0 1.19 0.57", "109 Ga2Zn 88 2.9 0.67 0.98", "110 InGaZn 88 1.7 1.01 0.55", "111 InGaZn 111 0.6 2.95 2.81", "112 Ga2Zn 112 1.0 1.79 1.79", "113 Ga2Zn 113 1.0 2.87 2.87", "114 GaZn3 81 2.3 1.23 0.60", "115 InGa2 115 1.0 2.03 2.03", "116 InGa3 116 0.9 1.21 1.21", "117 InGa2Zn 167 2.4 0.68 1.44", "118 Ga2Zn 118 1.0 1.31 1.31", "119 Ga2Zn2 119 0.4 2.44 2.44", "120 Ga2Zn 120 1.1 0.53 0.44", "121 Ga2Zn 121 1.1 2.07 2.07", "122 GaZn3 122 1.0 0.86 0.44", "123 InZn3 135 2.4 0.97 0.95", "124 InGaZn 129 1.9 1.68 none", "125 InGaZn 125 1.0 2.46 2.46", "126 In2Ga 126 1.0 2.10 2.09", "127 InZn3 127 0.7 1.47 1.47", "128 InZn3 128 0.8 1.58 0.85", "129 Ga3Zn 129 0.5 2.00 1.68", "130 InGaZn2 130 1.1 2.31 2.31", "131 Ga2Zn 138 1.9 1.20 1.67", "132 In2Ga2 132 0.8 1.81 1.81", "133 InGa2 97 2.5 0.71 1.76", "134 Ga3 134 1.0 1.47 1.47", "135 InGaZn2 135 0.5 0.97 0.97", "136 InZn3 136 0.7 2.03 2.03", "137 InGaZn 137 0.8 0.87 0.87", "138 GaZn2 116 1.6 1.44 0.47", "139 Ga2Zn 139 1.7 0.67 0.55", "140 Ga2Zn 140 1.1 1.12 0.39", "141 InGaZn 141 1.4 1.99 1.99", "142 In2Ga 142 0.8 0.92 0.57", "143 Ga3 143 1.1 1.87 1.66", "144 InZn3 97 2.6 0.71 1.67", "145 Ga2Zn 134 1.5 1.66 none", "146 Ga3 146 1.0 3.50 3.50", "147 Ga2Zn 147 0.8 3.39 2.94", "148 InGa2 148 1.0 3.19 3.19", "149 Ga3Zn 149 0.9 1.92 1.03", "150 In2Zn 150 0.5 0.99 0.51", "151 Ga2Zn 151 1.1 2.27 2.27", "152 InZn2 152 0.8 1.82 1.79", "153 Ga2Zn 158 2.1 1.16 none", "154 InGaZn 154 1.2 2.39 2.39", "155 Ga2Zn 155 1.0 1.72 0.50", "156 Ga2Zn 156 0.5 1.78 0.73", "157 InGa2 157 1.3 1.42 1.11", "158 InGa2 158 0.8 1.16 1.16", "159 InGaZn 73 2.1 0.75 2.27", "160 InGa2 160 1.2 0.76 0.65", "161 Ga2Zn 161 1.8 1.80 1.80", "162 Ga2Zn 162 0.6 1.99 1.36", "163 Ga2Zn 163 1.2 2.28 2.22", "164 InGa2Zn 164 1.1 2.34 2.34", "165 Ga2Zn2 138 1.5 0.78 0.62", "166 In2Ga 166 0.7 1.19 0.15", "167 Ga2Zn 167 1.6 0.77 0.44"], "after_a_plain_relaxation": {"standard_deviation_eV": 0.69, "mean_by_metals_eV": {"InZn3": "1.35 at 5 sites", "Ga2Zn2": "1.38 at 4 sites", "GaZn3": "1.42 at 3 sites", "InGaZn2": "1.47 at 4 sites", "Ga2Zn": "1.52 at 27 sites", "InGaZn": "1.63 at 13 sites", "InGa2": "1.67 at 9 sites", "GaZn2": "1.68 at 4 sites", "In2Ga": "1.87 at 4 sites", "Ga3": "1.97 at 8 sites"}}}, "cell's_gap_eV": {"r²SCAN": 1.62, "HSE06": 2.77, "DD-PBE0": 3.9, "HISS": 3.68, "HSE06, relaxed": 2.83}, "lowest_at_charge_+2": [{"site": "O 75 (In3Ga)", "its_metals_in_the_perfect_film_(and_how_many_O_each_has)": "Ga at 1.86 Å (4 O), In at 2.17 Å (5 O), In at 2.24 Å (6 O), In at 2.26 Å (5 O)", "film's_change": {"furthest_move": "Ga by 1.69 Å", "move_over_0.5_Å": "3 Ga and 5 O", "bonds_broken": "1 In–O, 2 Ga–O and 2 Zn–O", "bonds_made": "1 In–O and 2 Ga–O"}, "atoms_within_3.5_Å_xyz": "O 1.18 -0.82 0.49; In 0.47 0.52 1.97; O -0.61 -0.02 -2.19; In -0.36 -2.27 0.43; In 2.32 -0.18 -1.00; Ga -2.23 0.01 -1.29; O -0.82 -1.30 2.23; O 1.55 1.69 -1.49; O -2.19 -1.63 -0.45; O 1.83 1.95 1.24; Ga 0.06 1.69 -2.55; O -2.96 1.10 0.01; O -1.28 1.51 2.50; O 0.23 -3.00 -1.46; Ga -2.75 0.62 1.82; Zn -0.24 -1.86 -2.87; Ga 1.54 3.12 -0.27", "formation_energy_eV": {"r²SCAN": 2.49}, "notes": ["Here or in a minimum beside it the film itself has relaxed for good, for which 0.26 eV, from the search, was added to every method's energy."]}, {"site": "O 73 (Ga2Zn)", "its_metals_in_the_perfect_film_(and_how_many_O_each_has)": "Ga at 1.86 Å (4 O), Ga at 1.89 Å (5 O), Zn at 2.04 Å (4 O)", "film's_change": {"furthest_move": "Zn by 1.15 Å", "move_over_0.5_Å": "2 Zn and 6 O", "bonds_broken": "3 Ga–O and 3 Zn–O", "bonds_made": "1 Ga–O and 4 Zn–O"}, "formation_energy_eV": {"r²SCAN": 2.63, "HSE06": 2.84, "DD-PBE0": 3.83, "HISS": 3.79, "HSE06, relaxed": 2.89}}], "lowest_at_charge_0,_from_216_starts": [{"site": "O 150 (In2Zn)", "trapped_electrons": {"of_the_highest_filled_level": "In with 5 O has 22% (and gains 0.68 e), Zn with 3 O has 21% (and gains 0.42 e)", "closest_of_those_metals": "In–Zn at 2.67 Å, against 3.38 in the perfect film"}, "film's_change": {"furthest_move": "Zn by 0.37 Å", "bonds_made": "1 Ga–O"}, "atoms_within_3.5_Å_xyz": "Zn 0.96 -0.46 1.15; In 0.42 -0.77 -1.45; In 1.07 2.06 -0.34; O 0.51 1.35 -2.24; O 1.84 1.32 1.44; O -0.83 2.55 0.33; O -1.45 -0.52 -2.61; Ga -2.35 1.97 -0.55; O 2.79 0.03 -1.43; O 0.20 -1.19 2.91; O 2.32 -2.01 1.25; O -3.27 0.38 -0.61; O 1.24 -2.75 -1.65", "formation_energy_eV": {"r²SCAN": 3.04, "HSE06": 2.85, "DD-PBE0": 2.94, "HISS": 3.29, "HSE06, relaxed": 2.85}}, {"site": "O 106 (InZn2)", "trapped_electrons": {"of_the_highest_filled_level": "In with 3 O has 24% (and gains 0.78 e), Zn with 3 O has 11% (and gains 0.20 e), Zn with 3 O has 10% (and gains 0.19 e)", "closest_of_those_metals": "In–Zn at 2.90 Å, against 3.31 in the perfect film"}, "film's_change": {"furthest_move": "O by 0.39 Å"}, "atoms_within_3.5_Å_xyz": "In 0.01 -0.94 1.37; Zn -0.87 1.61 0.29; Zn 0.00 -1.05 -1.58; O 0.96 2.27 0.49; O -1.89 -2.06 1.22; O -2.48 1.11 1.52; O 1.25 -2.54 -1.30; O -1.61 -2.08 -1.82; O 0.73 -0.23 -3.18; O 1.39 -2.53 1.81; Ga 2.38 1.88 1.54; O -1.77 2.79 -0.96; O 0.70 2.54 -2.23", "formation_energy_eV": {"r²SCAN": 3.07, "HSE06": 2.89, "DD-PBE0": 2.98, "HISS": 3.31, "HSE06, relaxed": 2.89}}], "level_(+2/0)_from_the_conduction_edge_eV": {"r²SCAN": 0.27, "HSE06": 0.1, "DD-PBE0": -0.34, "HISS": -0.11, "HSE06, relaxed": 0.08}, "methods_agree_on_its_sign": false, "notes": ["The defect was undone at 64 minima of charge +2, and gains of up to 0.83 eV were added back at 36 of all 505.", "In the search's r²SCAN a refused minimum lay 0.17 eV (11% of the long-range barrier) under the lowest site, in a film that had relaxed for good, with the gain that was then known added back. It wasn't kept, as its own or a neighbouring minimum's test found a still lower film, though it may not have taken all that gain."], "run_times": ["rough r²SCAN relaxations of a search, in our DFT code, 120 runs (167 to 168 atoms): 8 to 64 s each on one H200.", "relaxations with a learned potential, and not DFT, 2 runs (167 atoms): 98 to 110 s each on one shared H100.", "anneals by molecular dynamics, and relaxations with a learned potential, and not DFT, 2 runs (167 atoms): 401 to 419 s each on one shared H100.", "r²SCAN single points at the search's sites, with the search for lower states, in our DFT code, 7 runs (167 atoms): 8 to 101 s each on one H200.", "r²SCAN relaxation and single point, in our DFT code, 7 runs (167 to 168 atoms): 12 to 18 s each on one H200.", "single points in HSE06, DD-PBE0, HISS, with the search for lower states, in our DFT code, 16 runs (167 to 168 atoms): 35 to 62 s each on one H200.", "HSE06 relaxation and single point, in our DFT code, 7 runs (167 to 168 atoms): 20 to 29 s each on one H200.", "single points in r²SCAN, HSE06, DD-PBE0, HISS, with the search for lower states, in our DFT code (168 atoms): 123 s on one H200.", "single points in HSE06, with the search for lower states, in our DFT code (168 atoms): 35 s on one H200.", "the whole cell's rough r²SCAN force constants, by finite differences, in our DFT code, 13 runs (167 atoms): 108 to 142 s each on one H200.", "r²SCAN saddle search and single point, in our DFT code, 9 runs (167 atoms): 12 to 19 s each on one H200.", "HSE06 saddle search and single point, in our DFT code, 9 runs (167 atoms): 25 to 43 s each on one H200.", "the molecule O₂ in each method, in our DFT code (2 atoms): 68 s on one H200.", "r²SCAN saddle search and single point, in our DFT code (167 atoms): 238 s on 8 vCPUs (AMD EPYC).", "single points in HSE06, DD-PBE0, HISS, with the search for lower states, in our DFT code (167 atoms): 57 s on one H100.", "HSE06 saddle search and single point, in our DFT code (167 atoms): 29 s on one H100.", "the whole cell's rough r²SCAN force constants, by finite differences, in our DFT code (167 atoms): 134 s on one H100."]}